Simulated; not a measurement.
{"formula": "Cs3NpO2Cl4", "space_group": "C2/c", "property": "a calculation that gave no result", "of": {"calculation": "the phonons' Boltzmann equation", "settings": {"functional": "r2SCAN", "temperature": 300, "grain": 100}}, "method": {"name": "the phonons' Boltzmann equation, for the crystal as relaxed in r²SCAN+rVV10", "program": "dft"}, "notes": ["The remaining notes are on the crystal's structure and ground state.", "A partly filled 5f shell has several states in r²SCAN, and a calculation can end in one that is up to 0.1 eV per atom above the lowest, with another gap and another ranking of the magnetic orders.", "The ground state's moments on neptunium are the spins alone, without the orbital moments that spin–orbit coupling brings. The real moments on neptunium, and their order, may be quite different, or they may vanish.", "r²SCAN puts the filled 5f levels of neptunium too high and the empty ones too low, so the real gap may be much wider than r²SCAN's, as it was by 1.5 to 2 eV in our tests of three dioxides.", "With spin–orbit coupling a gap in r²SCAN+rVV10 is usually too narrow, so it needn't be nearer the real one than the gap without.", "r²SCAN+rVV10 can choose the wrong magnetic order, or give one to a crystal that really has none."], "caution": "The crystal's structure or ground state is in some doubt; see the notes after the results.", "structure": {"cell": {"a": 15.575, "b": 7.166, "c": 12.657, "beta": 117.57}, "sites": [["Cs", "4e", 0, 0.0741, 0.25], ["Cs", "8f", 0.1508, 0.3102, 0.6274], ["Np", "4c", 0.25, 0.25, 0], ["O", "8f", 0.1983, 0.1053, 0.8665], ["Cl", "8f", 0.0959, 0.1793, 0.0468], ["Cl", "8f", 0.1533, 0.4442, 0.3641]], "relaxed_in": "r²SCAN+rVV10", "starting_structure": "a measured one from the Crystallography Open Database"}, "ground_state": {"method": "r²SCAN+rVV10", "program": "dft", "energy_above_hull_meV_per_atom": 11, "magnetic_order": "ferromagnetic", "kind_of_order_is_decided_in_this_method": false}, "notes_on_the_results": {"notes": ["The conductivity isn't settled, since in 1 of the first 2 pairs of displaced supercells the electrons settled with other magnetic moments than the crystal's at rest.", "The remaining notes are on the crystal's structure and ground state.", "The magnetic order is undecided, since the lowest states are too close to rank with confidence. The spins lie 7.2 Å or more apart and hardly couple, so they would be paramagnetic at all but the lowest temperatures."]}, "run_times": {"this_calculation": ["Drawing of randomly displaced supercells: 2 s on 4 vCPUs (AMD EPYC).", "r²SCAN+rVV10 single point, with its SCF unconverged, 2 runs (100 atoms, 4 k-points, spin-polarised): 34 to 35 min each on 16 vCPUs (AMD EPYC).", "r²SCAN+rVV10 single point, 2 runs (100 atoms, 4 k-points, spin-polarised): 97 min to 2.1 h each on 32 vCPUs (AMD EPYC).", "r²SCAN+rVV10 single point, 2 runs (60 atoms, 4 k-points, spin-polarised): 27 to 35 min each on 16 vCPUs (AMD EPYC).", "Together these used 155 vCPU-hours."]}}